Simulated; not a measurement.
{"formula": "AlBr3", "space_group": "P2_1/c", "property": "relaxed structure and ground state", "method": {"name": "LDA", "program": "dft", "in_general": "The crystal is relaxed with density functional theory in a plane-wave PAW code, using LDA, the local density approximation, with spin. DFT starts from a learned potential's guess (PET-MAD or PET-OMat) where that lies near the starting structure, and from the starting structure too where the guess goes far. A few collinear magnetic orders are tried wherever a moment survives, and the relaxation keeps the starting symmetry unless such an order lowers it. All this is at 0 K, for perfectly ordered crystals, without zero-point energy, spin–orbit coupling, a Hubbard U or long-range dispersion forces.", "caveats": ["Its PAW files were made for PBE, and in tests two programs' LDA formation energies typically differed by 0.01 eV per atom, and by 0.02 in oxides."]}, "values": {"volume_Å3_per_atom": 29.2, "density_g_per_cm3": 3.79, "formation_energy_eV_per_atom": -1.037, "band_gap_eV": 3.52, "least_direct_gap_eV": 3.52, "magnetic_order": "none"}, "structure": {"cell": {"a": 7.118, "b": 6.751, "c": 9.774, "beta": 95.84}, "sites": [["Al", "4e", 0.2106, 0.0968, 0.0433], ["Br", "4e", 0.0765, 0.5714, 0.3415], ["Br", "4e", 0.2532, 0.0816, 0.5043], ["Br", "4e", 0.4257, 0.5883, 0.6694]], "relaxed_in": "LDA", "starting_structure": "a measured one from the Crystallography Open Database", "before_relaxation": {"space_group": "P2_1/c", "cell": {"a": 7.525, "b": 7.095, "c": 10.301, "beta": 96.45}, "sites": [["Al", "4e", 0.1975, 0.0918, 0.0508], ["Br", "4e", 0.0815, 0.5686, 0.3537], ["Br", "4e", 0.2499, 0.1075, 0.5096], ["Br", "4e", 0.4007, 0.5847, 0.6676]]}}, "measured": ["Measured at 293 K: a = 7.525 Å, b = 7.095 Å, c = 10.301 Å and β = 96.45° (Acta Chemica Scandinavica, 1997; COD 1557154). The relaxed volume is 14.5% smaller. In the measured cell, the relaxed fractional coordinates put every atom within 0.20 Å of its measured place."], "notes_on_the_results": {"notes": ["Relaxed AlBr₃: space group P2_1/c, 16 atoms in the primitive cell, 29.20 Å³ per atom, 3.79 g/cm³", "Neighbours: Al has 4 Br at 2.23 to 2.44 Å [AlBr₄ tetrahedron, angles 94 to 123°]. Br1 has 2 Al at 2.39 and 2.44 Å (86° apart). Br2 has 1 Al at 2.23 Å. Br3 has 1 Al at 2.25 Å. The shortest Al–Al distance is 3.30 Å.", "The strongest bonds, judged by their lengths, form separate Al₂Br₆ groups, and the shortest contact between those is Al–Br at 3.48 Å.", "Formation energy: −1.037 eV per atom, from fcc Al (space group Fm-3m) and solid Br₂ (space group Cmce).", "Magnetism: no moments survive from a start with parallel spins.", "Band gap (LDA): 3.52 eV, direct, at Γ."]}, "run_times": {"this_calculation": ["LDA single point (16 atoms, 18 k-points, spin-polarised): 12 s on 4 vCPUs (Intel Xeon).", "LDA relaxation (16 atoms, 18 k-points, 9 steps): 16 s on 4 vCPUs (Intel Xeon).", "LDA relaxation (16 atoms, 90 k-points, 2 steps): 6 s on 16 vCPUs (Intel Xeon).", "LDA single point with band energies (16 atoms, 24 k-points, bands at 73 k-points): 7 s on 16 vCPUs (Intel Xeon).", "LDA single point with band energies (16 atoms, 24 k-points, bands at 5 k-points): 5 s on 4 vCPUs (Intel Xeon).", "Together these used 5.7 vCPU-minutes."]}}